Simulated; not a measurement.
{"formula": "B3AsO6", "space_group": "C2/c", "property": "refractive index and optical absorption", "method": {"name": "r²SCAN by independent particles, moved to HSE06's gap, without excitons, local fields, phonons or spin–orbit coupling", "program": "dft", "known_error": "In our tests on 54 crystals with direct gaps over 1.2 eV, it missed the refractive index measured below the gap by 3% on average, while Abbe numbers were about a quarter too high, and absorption near the edge was often only half the measured."}, "notes": ["Coordinates of k are in the reciprocal axes of the conventional cell.", "The remaining notes are on the crystal's structure and ground state.", "The gap in r²SCAN is typically 20 to 30% too narrow, by our tests."], "values": {"refractive_index_at_long_wavelengths": 1.76, "electronic_permittivity": 3.1, "refractive_index_at_589_nm": 1.78, "refractive_index_at_589_nm_by_polarisation": {"along b": 1.72, "nearly perpendicular to the ab plane": 1.79, "at 7° from a": 1.84}, "birefringence_at_long_wavelengths": 0.104, "birefringence_at_589_nm": 0.112, "abbe_number": 49, "onset_of_direct_absorption_at_1_per_μm_eV": 6.18, "onset_above_band_gap_eV": 0.47, "onset_of_direct_absorption_at_10_per_μm_eV": 6.33, "direct_absorption_at_589_nm_per_μm": 0, "efficiency_of_an_ideal_solar_cell_0.5_μm_thick_by_direct_absorption_percent": 0.0}, "structure": {"cell": {"a": 9.871, "b": 8.315, "c": 6.233, "beta": 126.96}, "sites": [["B", "4e", 0, 0.2144, 0.25], ["B", "8f", 0.2106, 0.4255, 0.5658], ["As", "4e", 0, 0.7094, 0.25], ["O", "8f", 0.0757, 0.3224, 0.49], ["O", "8f", 0.1279, 0.1217, 0.2667], ["O", "8f", 0.1763, 0.4206, 0.9664]], "relaxed_in": "r²SCAN", "starting_structure": "a calculated one from the Open Quantum Materials Database"}, "ground_state": {"method": "r²SCAN", "program": "dft", "energy_above_hull_meV_per_atom": 92, "magnetic_order": "none"}, "notes_on_the_results": {"notes": ["Every transition is moved up by 1.21 eV, which makes the least direct gap 6.01 eV, as in HSE06. The band gap in HSE06 is 5.71 eV, and without phonons nothing is absorbed between the two.", "The transition across r²SCAN's least direct gap, at the zone-boundary point k = (0, 1, 0), is weak: its Kane energy 2|p|²/m is 0.01 eV, as a mean over polarisations. The first transition at that point whose mean Kane energy is 1 eV or more lies 0.30 eV higher.", "Some polarisation reaches 1 per μm at 6.12 eV, and at 6.36 eV all of them do, a spread of 0.24 eV. The first polarisation lies at 15° from c and the last along b, 90° apart.", "Up to 13 eV, the mean ε₂, smoothed by 0.1 eV, has peaks of 3.6 at 8.6 eV, 3.5 at 9.3 eV and 2.5 at 12.0 eV.", "The onsets share the error of HSE06's gap. In our tests on crystals other than halides to which it gave 4 to 6 eV, HSE06 missed 14 measured band gaps by 0.4 eV on average, nearly always too narrow, and 28 edges of absorption by as much, either way.", "The remaining notes are on the crystal's structure and ground state.", "Another structure of this formula, one built by analogy in space group C2, lies 84 meV per atom below the crystal."]}, "run_times": {"this_property": ["HSE06 single point with band energies (20 atoms, 3×3×3 k-mesh, bands at 6 k-points): 23 s on 16 vCPUs (Intel Xeon).", "r²SCAN single point with independent-particle optics (20 atoms, 105 k-points, 110 bands, k·p interpolation between the k-points): 85 s on 4 vCPUs (Intel Xeon).", "r²SCAN single point with independent-particle optics (20 atoms, 105 k-points, 1 k-point for the optics, 34 empty bands): 21 s on 4 vCPUs (Intel Xeon).", "Together these used 13 vCPU-minutes."]}}